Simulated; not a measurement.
{"formula": "FeOF", "space_group": "Pnma", "property": "altermagnetism and spin splitting", "method": {"name": "r²SCAN+U (U = 2.5 eV on Fe)", "program": "dft", "known_error": "Its classing of a given order agreed with a second analysis for all 137 antiferromagnets in our tests, so it is as sure as the calculated order and structure."}, "notes": ["The remaining notes are on the crystal's structure and ground state.", "In our tests on oxides, the gap in r²SCAN with a U missed measured ones by 0.5 eV on average, and was about as often too wide as too narrow.", "r²SCAN+U can choose the wrong magnetic order, or give one to a crystal that really has none."], "caution": "The crystal's structure or ground state is in some doubt; see the notes after the results.", "structure": {"cell": {"a": 9.577, "b": 3.037, "c": 4.962}, "sites": [["Fe", "4c", 0.1572, 0.25, 0.0218], ["O", "4c", 0.2714, 0.25, 0.3282], ["F", "4c", 0.4683, 0.25, 0.6928]], "relaxed_in": "r²SCAN+U (U = 2.5 eV on Fe)", "starting_structure": "a calculated one from the Materials Project"}, "values": {"is_altermagnet": false, "largest_spin_moment_within_a_sphere_μB": 3.86, "best_other_order_less_best_altermagnet_meV_per_magnetic_atom": -8.9}, "measured": ["Measured on FeOF (P42/mnm): ordered moment 4.8 μB (for Fe, 4.2 K)."], "ground_state": {"method": "r²SCAN+U", "program": "dft", "energy_above_hull_meV_per_atom": 19, "magnetic_order": "antiferromagnetic"}, "notes_on_the_results": {"notes": ["In the calculated order, spins are parallel out to 3.04 Å, and opposed in all of the Fe–Fe pairs at 3.38 Å and in all at 3.41 Å. The real crystal's pattern can be another.", "It isn't an altermagnet, since an inversion takes one spin's atoms to the other's, which makes the two spins' bands the same at every k-point. Of the orders that were searched, the best altermagnet lies 8.9 meV per Fe higher. That compares the best order of each sort on the structure and k-points of the search's rougher runs, and so leaves out what each gains by relaxing.", "The remaining notes are on the crystal's structure and ground state.", "Another structure of this formula, one from the Materials Project in space group P4_2/m, lies 17 meV per atom below the crystal."]}}